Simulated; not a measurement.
{"formula": "ScCrAsO6", "space_group": "P4_2nm", "property": "effective masses", "method": {"name": "r²SCAN+U without spin–orbit coupling or phonons, as the bare bands' conductivity masses, averaged over each edge's carriers at 300 K", "program": "The DFT code and BoltzTraP2 26.3.1"}, "notes": ["A carrier's mass is the harmonic mean over directions.", "The distance to the next band is the least at one k-point, among the states within 0.1 eV of the edge.", "A density-of-states mass is that of one band with both spins which would hold as many carriers.", "The moments are held in their order, which a real crystal may have lost at 300 K. Another order, even of nearly the same energy, can halve or double a heavy mass.", "These masses can depend strongly on the U, and with the same U two codes differed by a quarter in one of our tests. Real carriers in such a crystal may hop as small polarons, which are left out.", "Coordinates of k are in the reciprocal axes of the conventional cell.", "The remaining notes are on the crystal's structure and ground state.", "r²SCAN+U can choose the wrong magnetic order, or give one to a crystal that really has none."], "caution": "Some of these results are doubtful; see the notes after them.", "values": {"electron_mass_mₑ": 6.5, "electron_masses_by_direction_mₑ": {"in the ab plane": 6.3, "along c": 6.9}, "electron_density_of_states_mass_mₑ": 7.6, "effective_density_of_conduction_states_at_300_K_per_cm3": 5.2e+20, "conduction_bottom_at": "near k = (0.2, 0, 0)", "distance_to_the_next_conduction_band_of_its_spin_eV": 0.0, "distance_to_the_conduction_bottom_of_the_other_spin_eV": 1.91, "hole_mass_mₑ": 2.8, "hole_masses_by_direction_mₑ": {"in the ab plane": 2.4, "along c": 4.0}, "hole_density_of_states_mass_mₑ": 1.9, "effective_density_of_valence_states_at_300_K_per_cm3": 6.5e+19, "valence_top_at": "Γ", "distance_to_the_next_valence_band_of_its_spin_eV": 0.0, "distance_to_the_valence_top_of_the_other_spin_eV": 0.12}, "structure": {"cell": {"a": 4.52, "c": 8.909}, "sites": [["Sc", "2a", 0, 0, 0], ["Cr", "2a", 0, 0, 0.3289], ["As", "2a", 0, 0, 0.6628], ["O", "4c", 0.1802, 0.1802, 0.5027], ["O", "4c", 0.2007, 0.2007, 0.8146], ["O", "4c", 0.2135, 0.2135, 0.1725]], "relaxed_in": "r²SCAN+U (U = 1 eV on Cr)", "starting_structure": "a calculated one from the Alexandria database"}, "ground_state": {"method": "r²SCAN+U", "program": "dft", "energy_above_hull_meV_per_atom": 135, "magnetic_order": "ferromagnetic"}, "notes_on_the_results": {"notes": ["The conduction band comes within 0.02 eV of its bottom at Γ too.", "The gap of these bands, 0.35 eV, is well under HSE06's, 1.64, but HSE06 can overstate the gaps of such compounds, so either may be the nearer.", "The real crystal may be a metal, without these band edges.", "The remaining notes are on the crystal's structure and ground state.", "In our tests on oxides of tetravalent or pentavalent Cr, so narrow a gap in r²SCAN with a U was typically a quarter of HSE06's. So it may be several times too narrow, though the only one that we could set against measurement was too wide."], "on_the_method": {"known_error": "We have no test on magnets or on bands as narrow as its electrons', whose masses depend strongly on the functional and the U, and whose real carriers often hop as small polarons."}}, "run_times": {"this_property": ["r²SCAN+U single point with band energies, 7 runs (18 atoms, 256 k-points, spin-polarised): from 14 s (bands at 1 k-point) to 62 s (bands at 320 k-points) on 16 vCPUs (AMD EPYC), summing to 4.0 min.", "BoltzTraP2, band interpolation and Boltzmann transport (18 atoms, 8 bands, 294 irreducible k-points): 14 s on 4 vCPUs (AMD EPYC).", "Together these used 64 vCPU-minutes."]}}